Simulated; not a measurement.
{"formula": "Ni2Ga3", "space_group": "P-3m1", "property": "vacancy", "of": {"defect": "Ni vacancy", "charge": 0}, "method": {"name": "r²SCAN supercell, relaxed in a fixed cell", "program": "dft", "known_error": "In 25 pure metals the vacancy's energy was 0.3 eV from the measured one on average and up to 1.1 eV off; no alloy or metallic compound was checked, and of magnetic compounds only two oxides, whose O vacancies were 0.3 and 0.9 eV too high."}, "notes": ["It is in a supercell of 60 atoms that repeats every 9.4 Å.", "In the compound the chemical potential of Ni is at most its element's, and wherever it is lower, the vacancy costs less by as much."], "structure": {"cell": {"a": 4.023, "c": 4.846}, "sites": [["Ni", "2d", "1/3", "2/3", 0.142], ["Ga", "1a", 0, 0, 0], ["Ga", "2d", "1/3", "2/3", 0.6406]], "relaxed_in": "r²SCAN", "starting_structure": "a measured one from the Crystallography Open Database"}, "values": {"formation_energy_with_its_atom_put_in_its_element_eV": 1.22, "the_same_with_no_atom_moved_eV": 1.36, "element_as": "ferromagnetic fcc Ni (space group Fm-3m)", "change_of_net_moment_muB": 0.0}, "ground_state": {"method": "r²SCAN", "program": "dft", "energy_above_hull_meV_per_atom": 0, "magnetic_order": "none"}, "notes_on_the_results": {"notes": ["Relaxing moves the nearest atoms: 8 Ga by 0.01 to 0.11 Å inwards; 3 Ni by 0.01 Å outwards.", "A learned potential (PET-OMat) gave DFT its first guess, and found no other low minimum by pushing the atoms around this vacancy."]}, "run_times": {"this_property": ["The learned potential PET-OMat, relaxations of a supercell with a vacancy (59 atoms, 1 defect position): 31 s on 16 vCPUs (Intel Xeon).", "r²SCAN relaxation in a fixed cell, 2 runs (3×3×3 k-mesh, 4 steps): 32 s (59 atoms) and 32 s (60 atoms) on 16 vCPUs (AMD EPYC).", "r²SCAN single point, 4 runs (59 atoms): from 27 s (3×3×3 k-mesh) to 2.2 min (196 k-points) on 16 vCPUs (AMD EPYC), summing to 4.7 min.", "r²SCAN single point, 2 runs (5 atoms): 4 s (324 k-points) and 16 s (2,352 k-points) on 4 vCPUs (AMD EPYC).", "Together these used 1.7 vCPU-hours.", "Its runs, timed or not, include those on the perfect crystal, but not any shared ones behind its element's energy."]}}